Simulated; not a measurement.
{"formula": "Ba3Ga2(HPO3)6", "space_group": "R-3", "property": "band gap under pressure", "method": {"name": "r²SCAN, from cells of slightly less and more volume with the shape and atoms relaxed, at 0 K", "program": "dft", "known_error": "In our tests of r²SCAN on nine mostly stiff crystals without moments, the gap's dE/d ln V was on average 1.0 eV from the measured one and its dE/dP 7 meV per GPa, though a soft crystal's error per GPa can be many times that."}, "notes": ["The remaining notes are on the crystal's structure and ground state.", "The gap in r²SCAN is typically 20 to 30% too narrow, by our tests."], "caution": "Some of these results are doubtful; see the notes after them.", "structure": {"cell": {"a": 15.739, "c": 12.699}, "sites": [["Ba", "18f", 0.0088, 0.2606, 0.9176], ["Ga", "3a", 0, 0, 0], ["Ga", "9e", 0.5, 0, 0], ["H", "18f", 0.027, 0.8806, 0.5655], ["H", "18f", 0.0345, 0.9311, 0.7565], ["P", "18f", 0.0202, 0.1512, 0.1795], ["P", "18f", 0.0515, 0.8067, 0.5533], ["O", "18f", 0.0236, 0.5241, 0.2828], ["O", "18f", 0.0369, 0.2896, 0.4046], ["O", "18f", 0.0467, 0.8109, 0.855], ["O", "18f", 0.0593, 0.1192, 0.0848], ["O", "18f", 0.0592, 0.7941, 0.4346], ["O", "18f", 0.1074, 0.8879, 0.2431]], "relaxed_in": "r²SCAN", "starting_structure": "a measured one from the Crystallography Open Database"}, "values": {"gap_slope_with_pressure_meV_per_GPa": null, "gap_slope_with_log_volume_eV": null, "least_direct_gap_slope_with_log_volume_eV": null, "hydrostatic_bulk_modulus_GPa": 62.2}, "ground_state": {"method": "r²SCAN", "program": "dft", "energy_above_hull_meV_per_atom": 0, "band_gap_eV": 6.02, "magnetic_order": "none"}, "notes_on_the_results": {"notes": ["With 2% less and more volume (steps of 0.02 in ln V), and the shape and atoms relaxed, the pressure changes by +1.31 and −1.17 GPa, which is a bulk modulus of 62.2 GPa. Each 1% of volume changes a by 0.43% and c by 0.15%.", "The r²SCAN gap changes by +26 meV when squeezed and by −50 meV when stretched. Those make no single slope. The squeezed side alone gives a dE/d ln V of −1.29 eV and the stretched side −2.48, and neither counts as a result.", "The least direct gap changes by +47 meV when squeezed and by −70 meV when stretched. Those make no single slope. The squeezed side alone gives a dE/d ln V of −2.36 eV and the stretched side −3.48, and neither counts as a result."]}, "run_times": {"this_property": ["r²SCAN relaxation in a fixed cell, 7 runs (70 atoms, 54 k-points): from 22 s (2 steps) to 2.7 min (7 steps) on 16 vCPUs, summing to 8.4 min.", "r²SCAN single point with band energies, 3 runs (70 atoms, 3×3×3 k-mesh, bands at 30 k-points): 22 to 67 s each on 16 vCPUs, summing to 2.3 min.", "Together these used 2.9 vCPU-hours."]}}